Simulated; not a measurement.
{"formula": "CaLaFeMoO6", "space_group": "Pc", "property": "piezoelectric response", "method": {"name": "r²SCAN+U (U = 2.5 eV on Fe and 2.7 eV on Mo), from the Berry phases and stresses of strained cells, the Born charges and the vibrations at Γ, at 0 K, with those charges from Berry phases, and with the electronic permittivity in HSE06, in its magnetic order", "program": "dft", "known_error": "In our tests of r²SCAN on three crystals like wurtzite, d₃₃ was 2 to 20% from the measured one, and a soft crystal's coefficients, or those whose electrons' and atoms' parts largely cancel, can be much further off; none of those tests was on a magnet."}, "notes": ["Perturbation theory here doesn't take r²SCAN with spin, so the electronic permittivity, on which k² and g rest in part, is HSE06's. In our tests HSE06's electronic permittivity was 5% below the measured one in MnO, and 7 to 25% below PBEsol+U's in four oxides.", "The coefficients are the independent ones of one domain, in Voigt's notation, with x along a and y in the plane of a and b. e is for a held strain, and d for a free crystal. Both change sign in the inverted crystal.", "The remaining notes are on the crystal's structure and ground state.", "The gap in r²SCAN+U may be too narrow, but a U on Mo or W can also open a gap in a crystal that is really a metal.", "r²SCAN+U can choose the wrong magnetic order, or give one to a crystal that really has none."], "values": {"largest_longitudinal_e_C_per_m2": 0.3, "largest_longitudinal_d_pC_per_N": 2.8, "largest_shear_d_pC_per_N": 4.4, "size_of_hydrostatic_d_pC_per_N": 0.4, "largest_longitudinal_g_mV_m_per_N": 11.3, "largest_thickness_coupling_k2_percent": 0.1, "largest_shear_thickness_coupling_k2_percent": 0.4, "largest_clamped_film_e31f_C_per_m2": 0.51, "largest_harvesting_figure_GPa": 1.0, "e_C_per_m2": {"e11": 0.24, "e12": -0.32, "e13": -0.09, "e15": -0.14, "e24": 0.07, "e26": -0.06, "e31": -0.02, "e32": 0.12, "e33": -0.13, "e35": 0.06}, "d_pC_per_N": {"d11": 2.4, "d12": -2.4, "d13": -0.4, "d15": -2.0, "d24": 0.8, "d26": -0.8, "d31": -0.3, "d32": 0.9, "d33": -0.7, "d35": 0.7}, "elastic_constants_GPa": {"C11": 271, "C12": 151, "C13": 121, "C22": 263, "C23": 120, "C33": 295, "C44": 90.4, "C55": 73.7, "C66": 76.6, "C15": 2.7, "C25": 3.0, "C35": -7.9, "C46": 4.2}}, "structure": {"cell": {"a": 5.534, "b": 5.641, "c": 9.513, "beta": 124.9}, "sites": [["Ca", "2a", 0, 0.2004, 0], ["La", "2a", 0.4712, 0.2892, 0.4962], ["Fe", "2a", 0.2345, 0.2504, 0.7492], ["Mo", "2a", 0.7338, 0.2493, 0.2478], ["O", "2a", 0.0776, 0.0343, 0.2958], ["O", "2a", 0.3837, 0.4596, 0.1993], ["O", "2a", 0.4875, 0.0373, 0.7067], ["O", "2a", 0.578, 0.2699, 1.0005], ["O", "2a", 0.9038, 0.2242, 0.498], ["O", "2a", 0.9796, 0.4588, 0.7949]], "relaxed_in": "r²SCAN+U (U = 2.5 eV on Fe and 2.7 eV on Mo)", "starting_structure": "a calculated one from the Materials Project"}, "ground_state": {"method": "r²SCAN+U", "program": "dft", "energy_above_hull_meV_per_atom": 17, "magnetic_order": "ferrimagnetic"}, "notes_on_the_results": {"notes": ["The longitudinal e is largest in size along (x, y, z) = (−0.93, 0.00, 0.37), at −0.30 C/m². Of that, +0.10 comes from the electrons with the atoms held, and −0.40 from the atoms' shifts.", "A plate's most nearly longitudinal thickness vibration has a coupling k² of up to 0.1%, with the plate's normal along (x, y, z) = (−0.94, 0.00, 0.35). Along it, the static permittivity with the cell held is 28.0, and the stiffness against stretching is 269 GPa. A shear thickness vibration's k² is up to 0.4%, with the normal along (x, y, z) = (−0.77, 0.57, 0.29). Its motion is along (x, y, z) = (0.60, 0.80, 0.00), with an e of 0.26 C/m² in size and a stiffness at zero field of 61.4 GPa. The static permittivity along that normal is 28.9.", "In a film that its substrate holds in the plane, the transverse coefficient e₃₁,f, which is the charge on its faces for a stretch in the plane, is up to 0.51 C/m² in size, with the film's normal along (x, y, z) = (−0.92, 0.00, 0.39). With that normal, e₃₁,f is +0.51 C/m² for a stretch along (x, y, z) = (0.00, 1.00, 0.00), against +0.25 for one across that. Of the +0.51, −0.10 comes from the electrons with the atoms held, and +0.61 from the atoms' shifts. The harvesting figure e₃₁,f²/ε is up to 1.0 GPa, with the normal along (x, y, z) = (−0.94, 0.00, 0.34), where the film's relative permittivity is 28.0.", "In size, the largest longitudinal d is 2.8 pC/N, along (x, y, z) = (−0.96, 0.00, 0.30). The largest voltage coefficient g of a plate with electrodes on its faces, which is d over the free crystal's permittivity, both along its normal, is 11.3 mV m/N, along (x, y, z) = (−0.97, 0.00, 0.25). The largest shear coefficient of any cut is 4.4 pC/N in size, with the field along (x, y, z) = (−0.78, 0.56, 0.28), and the shear in a plane that contains the field. The hydrostatic coefficient, which is the polarisation that an equal pressure on all sides gives, is 0.4 pC/N in size.", "For comparison, the crystal was relaxed again and calculated wholly in PBEsol, with a U of 3.5 eV on Fe and 4.38 eV on Mo. Its volume there is 1.4% smaller. Its gap on the k-mesh is then 0.85 eV. That gives a largest longitudinal e of 0.32 C/m² and d of 3.5 pC/N. That relaxation, and any run in PBEsol with phonons or Berry phases, count in this record's times, but not in its values."]}, "run_times": {"this_property": ["r²SCAN+U finite-difference Γ-point phonons with their ground state (20 atoms, 96 k-points, spin-polarised): 58 s on one H100 GPU.", "r²SCAN+U single point with Berry-phase polarisation, 29 runs (20 atoms, spin-polarised): from 1.8 min to 9.1 min (both of those: 245 k-points) on 4 vCPUs, summing to 2.4 h.", "r²SCAN+U single point with Berry-phase polarisation, 17 runs (20 atoms, 245 k-points, spin-polarised): 6 to 7 s each on one H100 GPU, summing to 1.8 min.", "r²SCAN+U single point with Berry-phase polarisation, 24 runs (20 atoms, 245 k-points, spin-polarised): 52 s to 2.8 min each on 16 vCPUs, summing to 37 min.", "HSE06 single point (20 atoms, 36 k-points, spin-polarised): 7.6 min on 16 vCPUs (Intel Xeon).", "HSE06 DFPT permittivity and Born charges with their ground state (20 atoms, 36 k-points, further k-points of its own for the field's response, spin-polarised): 10 min on 32 vCPUs (AMD EPYC).", "PBEsol+U single point, 6 runs (20 atoms, spin-polarised): from 10 s (24 k-points, light settings) to 1.9 min (192 k-points) on 4 vCPUs, summing to 4.5 min.", "PBEsol+U search for the lowest filling of the orbitals, 2 runs (20 atoms, 12 k-points, spin-polarised, light settings): 27 to 60 s each on 4 vCPUs.", "PBEsol+U relaxation (20 atoms, 72 k-points, spin-polarised, 7 steps): 69 s on 4 vCPUs (Intel Xeon 6975P-C).", "PBEsol+U single point with band energies, 3 runs (20 atoms, 160 k-points, spin-polarised): from 54 s (bands at 17 k-points) to 2.2 min (bands at 164 k-points) on 4 vCPUs, summing to 5.4 min.", "PBEsol+U DFPT Γ-point phonons, permittivity and Born charges with their ground state (20 atoms, 96 k-points, further k-points of its own for the field's response, spin-polarised): 7.2 min on 16 vCPUs (AMD EPYC).", "PBEsol+U single point with Berry-phase polarisation, 6 runs (20 atoms, 432 k-points, spin-polarised): 2.6 to 15 min each on 4 vCPUs, summing to 39 min.", "PBEsol+U single point with Berry-phase polarisation, 3 runs (20 atoms, 432 k-points, spin-polarised): 1.8 to 2.9 min each on 16 vCPUs, summing to 7.0 min.", "Together these used 34 vCPU-hours and 2.8 min of an H100."]}}